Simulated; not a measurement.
{"formula": "BaCuF4", "space_group": "Cmc2_1", "property": "vacancy", "of": {"defect": "F vacancy", "charge": 0}, "method": {"name": "r²SCAN supercell, relaxed in a fixed cell", "program": "dft", "known_error": "In 25 pure metals the vacancy's energy was 0.3 eV from the measured one on average and up to 1.1 eV off, and five vacancies other than O's in compounds with a gap were 0.2 to 1.1 eV too low; no alloy or metallic compound was checked, and of magnetic compounds only two oxides, whose O vacancies were 0.3 and 0.9 eV too high."}, "notes": ["Only the neutral defect was calculated, though in a crystal with a gap a charged one may cost less.", "An element's sites are numbered in the order in which the structure lists them.", "The remaining notes are on the crystal's structure and ground state.", "r²SCAN can choose the wrong magnetic order, or give one to a crystal that really has none."], "caution": "Some of these results are doubtful; see the notes after them.", "values": {"formation_energy_with_its_atom_put_in_its_element_eV": null, "element_as": null, "change_of_net_moment_muB": null}, "structure": {"cell": {"a": 4.536, "b": 13.861, "c": 5.481}, "sites": [["Ba", "4a", 0, 0.1339, 0], ["Cu", "4a", 0, 0.4057, 0.0227], ["F", "4a", 0, 0.0717, 0.5181], ["F", "4a", 0, 0.3009, 0.2407], ["F", "4a", 0, 0.3238, 0.7494], ["F", "4a", 0, 0.4817, 0.3193]], "relaxed_in": "r²SCAN", "starting_structure": "a measured one from the Crystallography Open Database"}, "ground_state": {"method": "r²SCAN", "program": "dft", "energy_above_hull_meV_per_atom": 0, "magnetic_order": "antiferromagnetic"}, "notes_on_the_results": {"notes": ["Those differ slightly, which adds to the error of any difference between the runs, and can by itself fail a check.", "Its energy isn't settled. Of the 62 atoms over 5.1 Å away, it moves 4 by more than the 0.5 Å that is allowed. The largest such move is F's 0.84 Å, so the supercell may be too small for it, or the crystal unstable. In a supercell of 96 atoms that repeats every 11.0 Å, the calculation gave 3.58 eV for the vacancy on F2, against F₂ molecules. That is after 0.04 eV was taken off, by an estimate, for electrons or holes that crowd the bands. Relaxed again without the vacancy, the supercell stays 0.10 eV above the undistorted crystal, so the vacancy is set against the undistorted one, with only 0.05 eV taken off for that. A lone vacancy's energy in this crystal may be very different, so nothing here counts as a value. A learned potential (PET-OMat) gave DFT its first guess.", "The remaining notes are on the crystal's structure and ground state.", "Learned potentials relaxed some other structures of this formula and put them higher, and DFT didn't calculate them, so one may still be lower.", "Without a U, the gap in r²SCAN of a compound with moments on an open d shell can be several times too narrow."]}, "run_times": {"this_property": ["The learned potential PET-OMat, relaxations of a supercell with a vacancy (95 atoms, 4 defect positions): 3.5 min on 16 vCPUs (AMD EPYC).", "r²SCAN relaxation in a fixed cell, 9 runs (4 k-points, spin-polarised): from 73 s (95 atoms, 5 steps) to 1.8 min (96 atoms, 7 steps) on 16 vCPUs (AMD EPYC), summing to 13 min.", "r²SCAN single point, 28 runs (spin-polarised): from 13 s (24 atoms, 48 k-points) to 2.8 min (95 atoms, 12 k-points) on 16 vCPUs (AMD EPYC), summing to 34 min.", "r²SCAN single point (24 atoms, 16 k-points, spin-polarised): 20 s on 4 vCPUs (AMD EPYC).", "r²SCAN relaxation in a fixed cell, 2 runs (95 atoms, 4 k-points, spin-polarised): 18 min (8 steps) and 22 min (9 steps) on 16 vCPUs (AMD EPYC).", "r²SCAN relaxation in a fixed cell (95 atoms, 4 k-points, spin-polarised, 10 steps): 94 min on 32 vCPUs (AMD EPYC).", "r²SCAN single point (95 atoms, 4 k-points, spin-polarised): 4.0 min on 16 vCPUs (AMD EPYC).", "r²SCAN relaxation in a fixed cell, with its SCF unconverged (95 atoms, 4 k-points, spin-polarised, 1 step): 12 min on 16 vCPUs (AMD EPYC).", "Together these used 79 vCPU-hours.", "Its runs, timed or not, include those on the perfect crystal, but not any shared ones behind its element's energy."]}}